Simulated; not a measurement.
{"title": "A matched pair for the selective deposition of HfO₂: HfI₄, with pyridine as the inhibitor, on W(110) and on Si₃N₄", "precursor": "HfI₄ [hafnium tetraiodide]", "inhibitor": "pyridine", "co-reactant": "H₂O [water]", "series": ["Selective deposition: each precursor, after pyridine, on two surfaces. The first is bare W(110), and the second is amorphous Si₃N₄ with 4.3 NH₂ and 4.3 NH per nm²", "Selective deposition: HfI₄ [hafnium tetraiodide], after each inhibitor, on two surfaces. The first is bare W(110), and the second is amorphous Si₃N₄ with 4.3 NH₂ and 4.3 NH per nm²"], "method": "Plane-wave PAW DFT, on periodic slabs. Learned potentials quenched any glass and proposed the poses and paths, and r²SCAN+rVV10 refined the lowest, so it gives the structures, bond lengths and charges. The other functionals' energies are single points on those structures, with hybrids only where the slab has a gap. A lower pose or path may exist, and only a few sorts of first reaction were searched. On a layer those were up to three sorts at what is left of the surface, and one attack on the inhibitor.", "known_errors": "Such calculations failed our test of whether they predict a measured selectivity. A kinetic rule, which we fixed beforehand, turned their energies into a call of growth on one surface, on the other, or with no selectivity. It was right for 22 of 50 published cases (44%), where always saying “no selectivity” is right for 25. Of the 25 selective cases it got 6 and had 3 backwards, and it called 9 of the other 25 selective. Where all the functionals agreed it was right for 19 of 38. On 24 further cases it got 11, as does that same guess. This tests the slabs, the energies and that rule together, and says nothing of any one energy's accuracy. The simpler comparisons of rates that are given here weren't tested themselves, and neither they nor the methods' agreement should be read as a forecast of whether or where a film grows. Each surface is one small, ideal patch, which is taken to stay as it is. A rate is that of the most reactive site that was found, however scarce, so a face with few such sites can seem as reactive as one with many. Steps, grain boundaries, dirt, later reactions, the precursor's decomposition in the gas and the growth of nuclei are left out, so a ratio of first steps' rates isn't a film's selectivity. This method's transition states missed our check against measurements: r²SCAN+rVV10 put 18 of 19, mostly of small molecules on silicon and metals, lower against the gas than experiments do, and was off by 0.38 eV on average (76% of their mean size, or 3.7 decades in a rate at 250 °C), and rev-vdW-DF2 by 0.30 eV (59%). A second check judged r²SCAN+rVV10's mean errors by pass marks that we fixed beforehand. Its measurements are mostly of small molecules, and its desorptions mostly of weakly bound ones, near 200 K. The 55 free-energy barriers to desorption from metals were 22% off, mostly too high, which passes, but is no better than guessing one value for all (rev-vdW-DF2 was 30% off, mostly too low, and misses). Without Au and Ag r²SCAN+rVV10's error is 32%, which would miss. The 31 on bare oxides and graphite were 18% off, which passes (rev-vdW-DF2 was 29% off, and misses). The 20 prefactors of desorption were 1.5 decades off, mostly too high, which only just passes, but is no better than guessing one value for all. The 16 free-energy barriers to a first reaction on metals were 26% off, mostly too low, which misses (rev-vdW-DF2 was 26% off, mostly too low, and misses). The 14 free-energy barriers to a layer's decomposition on metals were 51% off, mostly too high, which misses, and is no better than guessing one value for all (rev-vdW-DF2 was 50% off, and misses). The worst was four times too high, in a perfect layer that left its fragments no free site, and 3 more layers gave no value. The 10 chances that a precursor reacts at a collision were 4.2 decades off, too high in 8, which misses, and is no better than guessing one value for all (rev-vdW-DF2 was 4.0 decades off, too high in 8, and misses). About half of those references are our estimates from the dose that saturates a face, whereas the calculation is for its best site. The 12 chances that H₂ or CH₄ reacts at a collision with a metal were 1.6 decades off, too high in 12, which passes (rev-vdW-DF2 was 1.0 decades off, too high in 10, and passes). The 43 full layers' densities were 27% off, which misses. On metals the outcome was right for 42 of 43 molecules that react on heating, and 18 of 27 that leave whole, which misses. Another 5 of its slowest cases hadn't ended. No rate was checked for a precursor of Mo, Ru or Hf, on a native oxide, or for any precursor on a layer. The Si₃N₄ slab isn't in its lowest form. The values here count from the slab as it was prepared, unless they say otherwise.", "definitions": "Energies are electronic ones, in eV, with no zero-point term. A binding energy, a top and a reaction energy count from the surface and the molecule apart, and are negative where they lie lower. A reaction's top is its highest saddle, or what stands in for one, and its products may lie higher still. Its barrier is that top above the whole molecule's bound state, as it's given. No barrier was searched between that state and the gas or a path's start, so the desorption barrier is taken as the binding's size. A reaction's values are those of the site where its path was followed, and its product may lie lower at another. A table of the fastest reaction's rates takes each method's own fastest at each temperature. But on a layer each reaction's way in from the gas was followed too, and gives the top where it's the harder step. A layer's loss counts from the intact layer, with any co-reactant apart. It's that of one of the better-held molecules, so a weaker one may go sooner, and the last ones later. A method that has no value for it is given r²SCAN+rVV10's in the fates. Those and the uptakes are a freshly dosed layer's, before any co-reactant. A star marks what is bound to the surface, and ·H a molecule or ligand that has taken up a hydrogen.", "rates": {"about": "Rates are by transition-state theory, from each named method's energies on r²SCAN+rVV10's structures, with a value for each temperature. The spread is the range of the methods' logarithms. rev-vdW-DF2 and optB88-vdW are close kin, so their agreement shows little. Gases are ideal, with their translation, rigid rotation, symmetry number and spin. Calculated vibrations are r²SCAN+rVV10's harmonic ones, of the whole molecule and of the surface's light atoms that it engages. A small imaginary one counts as real, and any under 50 cm⁻¹ is raised to that. Vibrations from the clean face are r²SCAN+rVV10's harmonic ones for the same sort of state without the inhibitor, so they leave out any entropy that crowding takes. Estimated vibrations come from a rule of ours, which turns a gas's rigid motions into soft vibrations and is fitted to calculated ones, so their prefactors are only typical ones. On 919 calculated states, most of them outside that fit, it misses the free energy's thermal part by 12% on average (about 13-fold in a rate at 280 °C), and by far more with bulky ligands, so it's shifted to match a like calculated state where there is one. Every site is taken to cover 0.2 nm², to match the calculated one, to ignore its neighbours and to trap each molecule that strikes it while it's empty. Desorption follows from that by detailed balance. “At once” marks a constant over kT/h, about 10¹³ s⁻¹, where this theory fails and no spread is given. A reaction's rate is how fast an unreacted site is converted for good, if that were its only reaction. A product can fall back until its by-product leaves, or until a further step uses it up, which is assumed to take a second. Only the time that a site spends unreacted is counted, unless a reaction's note says otherwise, so a rate can exceed that step's. A layer's group that leaves as a molecule counts as lost only once it's in the gas. An H atom that splits off an arriving molecule on a metal is assumed not to return. The rate includes the wait for a molecule, so it can't exceed the collisions, and methods that all reach that limit may still differ on the barrier. Tunnelling, other conformers and a weakly bound molecule's free gliding are left out, so the spread isn't the whole error. These are single steps on an ideal face, and not rates of growth.", "celsius": [150, 250, 350], "pressures_Pa": {"precursor": 10, "inhibitor": 100, "co-reactant": 100}}, "surfaces": {"W(110)": {"is": "bare W(110)", "work_function_eV": {"r²SCAN+rVV10": 4.99}}, "Si₃N₄": {"is": "amorphous Si₃N₄ with 4.3 NH₂ and 4.3 NH per nm²", "note": "This is one patch of 1.2 nm² of one glass, whose sites differ from each other and from other patches'. Its top has tetrahedra that share an edge, which may be unusually reactive.", "slab's_band_edges_from_the_vacuum_eV": {"r²SCAN+rVV10": {"highest_filled": -4.53, "lowest_empty": -0.76}, "HSE06-D3(BJ)": {"highest_filled": -5.15, "lowest_empty": -0.75}}}}, "precursor_on_the_clean_surfaces": {"W(110)": {"cell": "1.13 nm², 64 atoms before the gas, 3×3 k-points and 510 eV", "whole_molecule": {"held_by": "4 bonds between its Hf and the face's W and 8 bonds between its I and the face's W", "shortest_distances_Å": {"its Hf to the face's W": 2.75, "its I to the face's W": 2.88}, "its_most_stretched_bond": "Hf–I, by 20%", "bader_charge_of_the_bound_molecule_e": -0.61, "binding_energy_eV": {"r²SCAN+rVV10": -5.53, "rev-vdW-DF2": -4.93, "optB88-vdW": -4.64, "spread": "0.89 eV (16%)"}, "vibrations": "calculated", "desorption": {"log10_prefactor_per_second_at_250_C": 18.0, "log10_rate_constant_per_second": {"r²SCAN+rVV10": [-46.6, -34.3, -25.9], "rev-vdW-DF2": [-39.4, -28.4, -21.0], "optB88-vdW": [-36.0, -25.7, -18.7], "spread": [10.6, 8.6, 7.2]}}}, "fastest_reaction_by_r²SCAN+rVV10_at_250_C": {"equation": "HfI₄ → HfI₃* + I*", "doubts": ["Some of these results are doubtful; see the notes after them."], "sort": "scission of its Hf–I bond", "lengths_at_its_top_Å": {"Hf–I, parting": 4.06}, "bader_charge_of_the_gas's_atoms_at_its_end_e": -0.66, "reaction_energy_eV": {"r²SCAN+rVV10": -5.5, "rev-vdW-DF2": -4.94, "optB88-vdW": -4.68, "spread": "0.82 eV (15%)"}, "vibrations": "calculated", "log10_prefactor_per_second_at_250_C": 12.3, "notes_on_the_results": {"doubts": ["By r²SCAN+rVV10 at 250 °C its product mostly falls back, so its rate rests on the assumed further step, and would be higher if that is quicker, as when its parts move apart on the metal or one of them desorbs."]}}}, "Si₃N₄": {"cell": "1.16 nm², 105 atoms before the gas, 1×1 k-points and 510 eV", "doubts": ["Some of these results are doubtful; see the notes after them."], "whole_molecule": {"held_by": "1 bond between its Hf and the face's N and 3 hydrogen bonds between its I and the face's H", "shortest_distances_Å": {"its Hf to the face's N": 1.97, "its I to the face's H": 2.56}, "its_most_stretched_bond": "Hf–I, by 9%", "bader_charge_of_the_bound_molecule_e": -0.25, "binding_energy_eV": {"r²SCAN+rVV10": -2.29, "rev-vdW-DF2": -2.05, "optB88-vdW": -2.28, "HSE06-D3(BJ)": -2.91, "ωB97M-V": -2.55, "spread": "0.86 eV (38%)"}, "vibrations": "calculated", "desorption": {"log10_prefactor_per_second_at_250_C": 18.4, "log10_rate_constant_per_second": {"rev-vdW-DF2": [-4.4, 0.0, 2.9], "optB88-vdW": [-7.1, -2.2, 1.1], "HSE06-D3(BJ)": [-14.6, -8.3, -4.0], "ωB97M-V": [-10.3, -4.8, -1.1]}}}, "fastest_reaction_by_r²SCAN+rVV10_at_250_C": {"equation": "N–H* + HfI₄ → N–HfI₃* + HI", "sort": "exchange of its I with the face's N–H", "lengths_at_its_top_Å": {"N–H, parting": 1.02, "Hf–I, parting": 3.71, "Hf–N, forming": 2.33}, "reaction_energy_with_the_by_product_in_the_gas_eV": {"r²SCAN+rVV10": -1.03, "rev-vdW-DF2": -0.84, "optB88-vdW": -0.98, "HSE06-D3(BJ)": -1.37, "ωB97M-V": -1.33, "spread": "0.53 eV (51%)"}, "desorption_barrier_of_the_by_product_eV": {"r²SCAN+rVV10": 1.01, "rev-vdW-DF2": 0.91, "optB88-vdW": 0.98, "HSE06-D3(BJ)": 1.17, "ωB97M-V": 0.97, "spread": "0.26 eV (26%)"}, "vibrations": "calculated", "log10_prefactor_per_second_at_250_C": 11.8, "notes_on_the_results": {"doubts": ["Bonds other than its own changed too, and the energies include that.", "At its path's end the HI has given its proton to another atom, so its desorption energy includes its forming again."]}}, "other_reactions": [{"equation": "HfI₄ → HfI₃* + I*", "doubts": ["Some of these results are doubtful; see the notes after them."], "r²SCAN+rVV10": {"reaction_energy_eV": -2.17}, "notes_on_the_results": {"doubts": ["Its saddle is very loose, or another motion's."]}}], "notes_on_the_results": {"doubts": ["One of the face's protons moved to, or well towards, another atom under the bound molecule. The binding includes that, and no barrier to it was searched for."]}}}, "inhibitor_on_the_clean_surfaces": {"W(110)": {"cell": "1.13 nm², 64 atoms before the gas, 3×3 k-points and 510 eV", "whole_molecule": {"held_by": "1 bond between its N and the face's W and 9 bonds between its C and the face's W", "shortest_distances_Å": {"its N to the face's W": 2.08, "its C to the face's W": 2.19}, "its_most_stretched_bond": "N–C, by 6%", "bader_charge_of_the_bound_molecule_e": -1.25, "binding_energy_eV": {"r²SCAN+rVV10": -3.34, "rev-vdW-DF2": -2.88, "optB88-vdW": -2.62, "spread": "0.72 eV (22%)"}, "vibrations": "calculated", "desorption": {"log10_prefactor_per_second_at_250_C": 18.5, "log10_rate_constant_per_second": {"r²SCAN+rVV10": [-21.6, -13.9, -8.7], "rev-vdW-DF2": [-16.1, -9.5, -5.0], "optB88-vdW": [-12.9, -6.9, -2.9], "spread": [8.7, 7.0, 5.8]}}}, "fastest_reaction_by_r²SCAN+rVV10_at_250_C": {"equation": "pyridine → C₅H₄N* + H*, by C–H scission", "doubts": ["Some of these results are doubtful; see the notes after them."], "sort": "scission of one of its C–H bonds", "lengths_at_its_top_Å": {"C–H, parting": 1.65}, "bader_charge_of_the_gas's_atoms_at_its_end_e": -1.91, "reaction_energy_eV": {"r²SCAN+rVV10": -3.61, "rev-vdW-DF2": -3.11, "optB88-vdW": -2.83, "spread": "0.78 eV (22%)"}, "vibrations": "calculated", "log10_prefactor_per_second_at_250_C": 13.5, "notes_on_the_results": {"doubts": ["By r²SCAN+rVV10 at 250 °C its H could return within a second, so its rate holds only if that H is carried off."]}}}, "Si₃N₄": {"cell": "1.16 nm², 105 atoms before the gas, 1×1 k-points and 510 eV", "whole_molecule": {"held_by": "1 bond between its N and the face's Si", "shortest_distances_Å": {"its N to the face's Si": 2.22}, "bader_charge_of_the_bound_molecule_e": 0.0, "binding_energy_eV": {"r²SCAN+rVV10": -0.68, "rev-vdW-DF2": -0.63, "optB88-vdW": -0.75, "HSE06-D3(BJ)": -0.72, "ωB97M-V": -0.72, "spread": "0.12 eV (18%)"}, "vibrations": "calculated", "desorption": {"log10_prefactor_per_second_at_250_C": 17.0, "log10_rate_constant_per_second": {"r²SCAN+rVV10": [10.3, 11.6, 12.4], "rev-vdW-DF2": [10.9, 12.1, 12.9], "optB88-vdW": [9.5, 10.9, 11.9], "HSE06-D3(BJ)": [9.8, 11.2, 12.1], "ωB97M-V": [9.8, 11.2, 12.1], "spread": [1.4, 1.2, 1.0]}}}, "reactions": "None was found, of the sorts that are searched."}}, "inhibitor_layers": {"W(110)": {"form": "a layer of C₅H₄N from pyridine, held by N–W and C–W bonds (pyridine → C₅H₄N* + ½ H₂)", "molecules_in_the_cell": 7, "molecules_per_nm2": 4.7, "height_Å": 5.1, "bonds_to_the_face": {"N–W": {"for_each_molecule": 1.6, "mean_Å": 2.21}, "C–W": {"for_each_molecule": 2.1, "mean_Å": 2.31}}, "share_of_the_face_hidden_from_above": 0.95, "widest_opening_from_above_Å": 1.1, "widest_opening_with_one_missing_Å": 2.1, "energy_of_adding_the_first_eV": {"r²SCAN+rVV10": -2.52, "rev-vdW-DF2": -2.24, "optB88-vdW": -2.05, "spread": "0.47 eV (19%)"}, "loss_by_H₂O": {"equation": "C₅H₄N* + H₂O → pyridine + OH*", "doubts": ["Some of these results are doubtful; see the notes after them."], "reaction_energy_with_the_by_product_in_the_gas_eV": {"r²SCAN+rVV10": 0.37, "rev-vdW-DF2": 0.43, "optB88-vdW": 0.53, "spread": "0.16 eV (43%)"}, "vibrations": "calculated", "notes_on_the_results": {"doubts": ["The layer is crowded, in that its weakest molecule gains 1.6 eV less than a lone one in r²SCAN+rVV10. Any one molecule's loss can relieve that, so a fast loss may only thin the layer."]}}}, "Si₃N₄": {"no_layer": "No layer was built, since by r²SCAN+rVV10 the whole molecule leaves within a second even at 100 °C, and no reaction that was found would leave a lasting product within an hour at 1 kPa and up to 400 °C."}}, "precursor_on_a_full_layer": {"W(110)": {"cell": "1.48 nm², with 154 atoms in the slab and its layer, 2×2 k-points and a cutoff of 510 eV", "whole_molecule": {"held_by": "no bond or hydrogen bond, going by distances", "shortest_distances_Å": {"its I to an inhibitor's H": 3.13}, "height_of_its_Hf_above_the_undisturbed_layer's_highest_heavy_atom_Å": 3.9, "bader_charge_of_the_bound_molecule_e": -0.12, "binding_energy_eV": {"r²SCAN+rVV10": -0.49, "rev-vdW-DF2": -0.43, "optB88-vdW": -0.62, "spread": "0.19 eV (39%)"}, "vibrations": "estimated", "desorption": {"log10_rate_constant_per_second": {"r²SCAN+rVV10": ["at once", "at once", "at once"], "rev-vdW-DF2": ["at once", "at once", "at once"], "optB88-vdW": [11.8, 12.9, "at once"]}}}}}, "precursor_on_a_layer_with_one_molecule_missing": {"W(110)": {"cell": "1.48 nm², with 144 atoms in the slab and its layer, 2×2 k-points and a cutoff of 510 eV", "doubts": ["Some of these results are doubtful; see the notes after them."], "whole_molecule": {"held_by": "bonding of its Hf to an inhibitor's C", "shortest_distances_Å": {"its Hf to an inhibitor's C": 2.24}, "height_of_its_Hf_above_the_undisturbed_layer's_highest_heavy_atom_Å": 0.7, "bader_charge_of_the_bound_molecule_e": -0.29, "binding_energy_eV": {"r²SCAN+rVV10": -1.29, "rev-vdW-DF2": -1.02, "optB88-vdW": -1.33, "spread": "0.31 eV (24%)"}, "vibrations": "estimated", "desorption": {"log10_prefactor_per_second_at_250_C": 18.8, "log10_rate_constant_per_second": {"r²SCAN+rVV10": [4.2, 7.0, 8.9], "rev-vdW-DF2": [7.4, 9.6, 11.1], "optB88-vdW": [3.7, 6.6, 8.6], "spread": [3.7, 3.0, 2.5]}}}, "notes_on_the_results": {"doubts": ["The whole precursor binds more strongly once it has entered between the inhibitors, which is listed as a reaction.", "The search took the layer to a lower form. Relaxed alone in r²SCAN+rVV10, it lies 0.38 eV lower for the bound precursor, and that energy counts from it. No barrier to the layer's change was calculated."]}}}, "comparison": {"about": "These are calculated steps on ideal slabs, and no forecast of whether or where a film grows, even where the methods agree. A rule that we built on such steps called 22 of 50 published cases of selective deposition rightly (44%), where always saying “no selectivity” gets 25. What follows comes from the same states as the rates above. The precursor's uptake is how often an empty site gains it for at least a second. Where the bound molecule stays that long, every collision is assumed to count, less any that a calculated saddle before that state turns back. Otherwise it's the collisions times the chance of its likeliest reaction that leaves its central atom there. It has a range where a product can fall back or carry that atom off, or where the whole molecule, if it ignored its neighbours, would fill most sites but leaves within a second, as the further step that uses that state up takes a second or no time. Where r²SCAN+rVV10 has a by-product leave within that second, its calculated exit is the further step, and gives no range. By our own criterion the inhibitor stays where a lone molecule takes the layer's form within 100 s at 100 Pa, and then can't return to the gas within a second. A form that loses an H to a metal, or an acidic one to a bare metallic nitride's N or a metal's adsorbed O (whose hop to the metal is assumed), stays instead unless it's over 0.2 eV uphill in free energy, with that H adsorbed or gone as H₂ at 0.1 Pa, and always where we lack the H's energy. The layer is then taken to be complete, unless heat removes one of its molecules, or takes one over the top of a scission on a metal (other than a β hydrogen's), within a second, which may only thin it, and the precursor then has no rate. Nor has it where a form that wouldn't last crosses such a top, or loses one of two fragments other than H, sooner than it returns to the gas. Otherwise, where no form stays the surface is taken to be clean, though a few molecules may still break there, and where only another form does, whose layer wasn't calculated, the precursor has no rate. A layer is full by our own cut-off on what a further molecule gains, and a missing molecule's site is as it was before the inhibitor came. Further bonds, cross-links and reactions of a molecule's leftover ligands are left out, and only a few sorts of loss were searched. A form that has given off a by-product is assumed not to return, though on a hydroxylated oxide it might, by taking a neighbouring OH's proton.", "the_inhibitor's_fate": {"W(110)": {"note": "These leave out its decomposition, which has no calculated rate.", "r²SCAN+rVV10": ["stays unless it decomposes", "stays unless it decomposes", "stays unless it decomposes"], "rev-vdW-DF2": ["stays unless it decomposes", "stays unless it decomposes", "stays unless it decomposes"], "optB88-vdW": ["stays unless it decomposes", "stays unless it decomposes", "stays unless it decomposes"]}, "Si₃N₄": {"r²SCAN+rVV10": ["doesn't stay", "doesn't stay", "doesn't stay"], "rev-vdW-DF2": ["doesn't stay", "doesn't stay", "doesn't stay"], "optB88-vdW": ["doesn't stay", "doesn't stay", "doesn't stay"], "HSE06-D3(BJ)": ["doesn't stay", "doesn't stay", "doesn't stay"], "ωB97M-V": ["doesn't stay", "doesn't stay", "doesn't stay"]}}, "log10_of_the_precursor's_uptake_on_W(110)_over_that_on_Si₃N₄": {"without the inhibitor": {"r²SCAN+rVV10": [0.0, 0.0, 0.0], "rev-vdW-DF2": [0.0, 0.0, 0.0], "optB88-vdW": [0.0, 0.0, 0.0], "spread": [0.0, 0.0, 0.0]}}, "at_250_C": {"the inhibitor": "By r²SCAN+rVV10, on W(110) the inhibitor stays unless it decomposes, and on Si₃N₄ it doesn't stay. On W(110) H₂O removes a better-held molecule of the layer in about 10^1 s (C₅H₄N* + H₂O → pyridine + OH*, +0.4 eV), which may only thin it, as it's crowded. What that leaves can differ from the calculated gap. On W(110) no rate is given for the layer's loss by heat.", "without the inhibitor": "By r²SCAN+rVV10, on W(110) the precursor binds by 5.5 eV and stays, and is assumed to be taken up at every collision, which is an upper limit, as any barrier on its way in is left out. On Si₃N₄ the precursor binds by 2.3 eV and stays, and is assumed to be taken up at every collision, which is an upper limit, as any barrier on its way in is left out. Its calculated uptake is within tenfold on the two by all 3 methods. It's over 1 s⁻¹ on both by all 3 methods."}}, "run_times": {"about": "Measured hours of all the calculations that this pair draws on, most of which other records share. A card is a GPU.", "programs": ["dft", "dft", "PET-MAD-S 1.6.0", "dft-python", "simple-dftd3 1.7"], "r²SCAN+rVV10": {"core_hours": 809.08}, "rev-vdW-DF2": {"core_hours": 164.94}, "optB88-vdW": {"core_hours": 155.6}, "HSE06-D3(BJ)": {"core_hours": 0.07, "card_hours": 0.06}, "ωB97M-V": {"core_hours": 0.2, "card_hours": 0.11}, "searches, and other runs": {"core_hours": 263.34, "card_hours": 0.15}}}